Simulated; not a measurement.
{"formula": "V2O5", "space_group": "Pmmn", "property": "core-level shift in X-ray photoemission", "of": {"line": "V 2p", "reference": "vanadium, in space group 229"}, "method": {"name": "r²SCAN without spin–orbit coupling, with a core electron taken out of one atom in a supercell of 84 atoms, and the valence electrons relaxed (ΔSCF). Our own script subtracts the reference crystal's result", "program": "VASP 6.6.1, with our DFT code and pydefect 0.10.1 for a charged supercell's images", "known_error": "In our tests on 16 lines of oxides with a gap, 11 shifts were 0.4 to 1.5 eV above the measured ones, by 1.1 on average, and the others, which were Ti's and those of the narrow-gap Bi₂O₂Se, were up to 0.8 below them."}, "notes": ["The hole leaves the supercell charged. The screening part includes a correction of +0.39 eV for its periodic images, with the electrons' permittivity of 3.9 to 6.2 that our DFT code gives in r²SCAN.", "Counted from the valence band's top, as the known error's measurements of such crystals are too, a shift tells as much of that top as of the atom's charge. Counted from the Fermi level, as most spectra are, the line would lie higher by up to that top's real distance from the conduction band. The top is r²SCAN's, whose error differs between kinds of state, so a small shift between two crystals with unlike tops may be the functional's.", "A positive shift is a higher binding energy than the reference's. The initial-state part is from the level's depth in the ground state, and the screening part is positive where the hole is screened less well than in the reference. Satellites, vibrations and surfaces are left out.", "The level's depth is from the crystal's own cell, and the screening part from two runs of the supercell with the same settings, with the hole and without. There the hole's atom is a species of its own, and the others may have softer PAW files.", "The reference was calculated at its measured structure.", "The remaining notes are on the crystal's structure and ground state.", "A real form can lie above another if it is made at high pressure or temperature. DFT can also misrank two forms, as r²SCAN puts rutile above anatase, and hcp Co above bcc.", "In our tests on thirteen oxides of pentavalent V, the gap in r²SCAN was from 13% narrower than the measured one to 30% wider, and more often wider."], "caution": "The crystal's structure or ground state is in some doubt; see the notes after the results.", "structure": {"origin_choice": 2, "cell": {"a": 3.535, "b": 11.564, "c": 4.222}, "sites": [["V", "4e", 0.25, 0.1018, 0.1118], ["O", "2a", 0.25, 0.25, 1.0064], ["O", "4e", 0.25, 0.1032, 0.4852], ["O", "4e", 0.25, 0.5687, 0.9962]], "relaxed_in": "r²SCAN+rVV10", "starting_structure": "a measured one from the Crystallography Open Database"}, "values": {"binding_energy_from_the_valence_band_top_eV": 514.54, "binding_energy_shift_eV": 2.44, "initial_state_part_eV": 0.74, "screening_part_eV": 1.7, "counted_from": "the valence band's top", "reference_counted_from": "the Fermi level"}, "ground_state": {"method": "r²SCAN+rVV10", "program": "our DFT code", "energy_above_hull_meV_per_atom": 13, "magnetic_order": "none"}, "notes_on_the_results": {"notes": ["The remaining notes are on the crystal's structure and ground state.", "The crystal lies 13 meV per atom above another structure of this formula, one from our own calculations in space group P4/n."]}, "run_times": {"this_property": ["Our DFT code, r²SCAN DFPT permittivity and Born charges with their ground state (14 atoms, 112 k-points, further k-points of its own for the field's response): 10 s on 16 vCPUs (AMD EPYC).", "pydefect, image-charge correction: 2 s on 4 vCPUs (AMD EPYC).", "Its runs, timed or not, include those on its reference."]}}